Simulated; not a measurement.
{"formula": "K2Si2O5", "space_group": "Cc", "property": "an error bar on a formation energy", "method": {"name": "BEEF-vdW's ensemble, starting from the crystal as relaxed in r²SCAN", "program": "VASP 6.6.1", "settings": {"compare": "elements"}, "run_in": "BEEF-vdW", "as_run": ["Energies in BEEF-vdW, by VASP. Each spread is one standard deviation over its ensemble of functionals, with the structures and densities held.", "The crystal was relaxed again in BEEF-vdW, and its volume grew by 4.8%."], "by_quantity": ["formation energy: BEEF-vdW, with its ensemble's spread"], "in_general": "The crystal, its elements and competing phases are relaxed in BEEF-vdW, which has an ensemble of variants (Wellendorff et al., 2012). All variants are GGAs with the same dispersion, so their spread misses shared errors. Of our 124 nonmagnetic compounds, 65% had a measured enthalpy within one spread. BEEF-vdW's formation enthalpies averaged 0.18 eV per atom too shallow for insulators, 0.12 for carbides, nitrides and borides, and about right for intermetallics. VASP gives the energies, their parts, forces and stresses, and ASE makes the ensemble's members from the parts. Our own scripts step the structures to their minima, take differences between phases, and work out the members' spread and shares."}, "notes": ["Energies in BEEF-vdW, by VASP. Each spread is one standard deviation over its ensemble of functionals, with the structures and densities held.", "It wasn't set against any competing phase."], "values": {"formation_energy_in_BEEF-vdW_in_eV_per_atom": -2.543, "spread_of_the_formation_energy_over_BEEF-vdW's_ensemble_in_eV_per_atom": 0.22}, "structure": {"cell": {"a": 16.445, "b": 11.258, "c": 9.958, "beta": 116.19}, "sites": [["K", "4a", 0, 0.015, 0], ["K", "4a", 0.0221, 0.2366, 0.7626], ["K", "4a", 0.0611, 0.4768, 0.9441], ["K", "4a", 0.1587, 0.2236, 0.6012], ["K", "4a", 0.3106, 0.2318, -0.0035], ["K", "4a", 0.363, 0.2413, 0.4082], ["Si", "4a", 0.1046, 0.2713, 0.2158], ["Si", "4a", 0.2007, 0.0269, 0.3541], ["Si", "4a", 0.2205, 0.4839, 0.8026], ["Si", "4a", 0.3284, 0.0175, 0.7001], ["Si", "4a", 0.3416, 0.4823, 0.6433], ["Si", "4a", 0.446, 0.2525, 0.8028], ["O", "4a", 0.0404, 0.298, 0.3023], ["O", "4a", 0.047, 0.2432, 0.0455], ["O", "4a", 0.1199, 0.058, 0.7625], ["O", "4a", 0.1614, 0.3804, 0.8191], ["O", "4a", 0.1658, 0.3915, 0.2402], ["O", "4a", 0.1791, 0.1705, 0.3202], ["O", "4a", 0.2374, 0.015, 0.5372], ["O", "4a", 0.2557, 0.4411, 0.677], ["O", "4a", 0.2907, 0.0039, 0.828], ["O", "4a", 0.3086, 0.4815, 0.4605], ["O", "4a", 0.3647, 0.1558, 0.7126], ["O", "4a", 0.3818, 0.3959, 0.22], ["O", "4a", 0.4004, 0.0818, 0.2235], ["O", "4a", 0.4155, 0.3716, 0.6954], ["O", "4a", 0.4641, 0.2762, 0.9689]], "relaxed_in": "r²SCAN", "starting_structure": "a measured one from the Crystallography Open Database"}, "notes_on_the_results": {"notes": ["The crystal was relaxed again in BEEF-vdW, and its volume grew by 4.8%.", "Formation energy: −2.543 eV per atom, with a spread of 0.220, from bcc K (space group Im-3m), Si (space group Fd-3m) and O₂ molecules."], "on_the_method": {"uncertainty_of_the_calculation": {"formation energy": "0.22 eV per atom"}}}, "run_times": {"this_calculation": ["VASP, BEEF-vdW single point, 2 runs (54 atoms): 2.9 min (9 k-points, light settings) and 9.3 min (24 k-points) on 32 vCPUs (AMD EPYC).", "The learned potential PET-OMat, finite-difference Hessian to precondition DFT's relaxation (54 atoms): 25 s on 4 vCPUs (AMD EPYC).", "VASP, BEEF-vdW relaxation (54 atoms, 9 k-points, 6 steps): 21 min on 32 vCPUs (AMD EPYC).", "VASP, BEEF-vdW single point with its error ensemble (54 atoms, 24 k-points): 6.4 min on 32 vCPUs (Intel Xeon).", "VASP, BEEF-vdW single point with its error ensemble, 3 runs: from 21 s (1 atom, 12×12×12 k-mesh) to 4.4 min (2 atoms, 1 k-point, spin-polarised) on 16 vCPUs, summing to 5.2 min.", "Together these used 22 vCPU-hours."]}}